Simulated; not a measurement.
{"material": "Na(110) on Ta-ended Ta₂N(10−11) (ε-Fe₂N structure)", "family": "metal films on conducting carbides and nitrides", "design": {"metal": "Na(110)", "substrate": "Ta2N(10-11):Ta"}, "interface": "Na(110) on Ta-ended Ta₂N(10−11) (ε-Fe₂N structure)", "metal_structure": "bcc", "model": "A clean film on a clean face, at 0 K. It is strained to a common cell with at least six of its atoms to a layer, and never to a smaller one or a multiple of that, even where the two lattices match, so it usually meets the face at many different sites. The work of adhesion is the work to part them, or twice the metal's surface energy if that is less. The contact angle follows from it by the Young–Dupré equation.", "method": "r²SCAN+rVV10 with PAW at 450 eV, in the DFT code. The learned potential PET-MAD searched for the face's reconstruction and the film's placing, and DFT relaxed the lowest that it found, with the ceramic's lower half held and the film's outer layers rigid. There is no dipole correction. Each material's crystal and surface energy, and an insulator's band edges, were calculated once beforehand, and aren't among this design's timed runs.", "check_against_measurements": {"summary": "The work of adhesion was compared with published wetting, mostly read at second hand (Samsonov 1980, Xiao 1996, Nicholas 1998, Frage 2002, and others). Nearly all is of liquid drops, whose works were divided by 0.78, the median ratio of the liquids' measured tensions to the calculated surface energies. Only six pairs on these crystals were scored, too few for a verdict. Changes between Ag, Cu, Co and Ni on TiN were 0.89 J/m² off, against 1.68 for predicting none. The one change of substrate was 2.7 J/m² off, against a single doubtful angle for Co on ZrN, so the least change is supported only for a change of metal. On TiN and TiC, Ag, Cu, Co and Sn came out 0.5 to 1.2 J/m² too high. Pairs that reacted in the laboratory or were disputed were left out, though some are allowed here, such as Co on TiC. The angle was not scored, and the height is unchecked. Those six are all on the rock salt structure. Two that were found later, Cu on Mo₂C and Ag on Ti₂SnC, were missed by 0.1 and 0.2 J/m². The second was calculated to wet fully, so its value is just twice silver's surface energy. The other structures are unchecked, as are films of Sb, Bi and compounds.", "properties": {"work of adhesion": {"bar": "missed, with an error in a change of 1.30 J/m² where at most 0.45 was allowed, on 4 independent changes where 8 were needed", "least_change_taken_as_resolved": "1.5 J/m²"}}}, "known_limit": "The work to part is the strained film's, while the metal's surface energy is the unstrained one. The contact angle, the cap on the work of adhesion and any interface energy therefore mix the two, and may be biased where the strain changes the film's area by over 5%, as it does in this cell. The size of that bias wasn't calculated.", "warnings": ["This face's ending names its highest atoms, or an ionic crystal's highest cation, which needn't make up its whole outer plane."], "caution": "Some of these results are doubtful; see the notes after them.", "work_of_adhesion_J_per_m2": 0.53, "work_to_part_J_per_m2": 1.57, "work_to_part_before_sides_relax_J_per_m2": 1.7, "work_to_part_by_PET_MAD_J_per_m2": 1.34, "given_back_as_sides_relax_J_per_m2": {"film": 0.12, "ceramic": 0.02}, "contact_angle_degrees": 0, "metal_surface_energy_J_per_m2": 0.26, "ceramic_surface_energy_mean_of_both_faces_J_per_m2": 3.28, "first_layer_above_highest_ceramic_atom_angstrom": 2.09, "first_layer_to_nearest_ceramic_atom": {"Na–Ta": {"least_angstrom": 3.27, "mean_angstrom": 3.32, "film_atoms": 6, "film_atoms_near_the_least": 6, "near_means_within_angstrom": 0.35}, "Na–N": {"least_angstrom": 2.66, "mean_angstrom": 3.74, "film_atoms": 6, "film_atoms_near_the_least": 2, "near_means_within_angstrom": 0.35}}, "in_the_top_angstrom_of_a_cell_of_the_bare_face": "3 Ta", "area_angstrom2": 70.9, "film_principal_strains": [-0.0063, -0.0506], "angle_as_laid_between_film_shortest_in_plane_bond_and_face_shortest_repeat_degrees": 40.3, "k_mesh": [4, 3, 1], "crystals": ["Ta₂N is indexed in P-31m, with a = 5.279 Å, c = 4.921 Å, as DFT relaxed it. It started from the Materials Project's entry mp-1079438, which PET-MAD relaxed first."], "structure_relaxed_by_PET_MAD": {"cell_angstrom": [[5.286, 4.913, 0.0], [-9.147, 4.913, 0.0], [0.0, 0.0, 31.626]], "elements": ["Ta", "Ta", "Ta", "Ta", "Ta", "Ta", "N", "N", "Ta", "Ta", "N", "N", "Ta", "Ta", "N", "N", "Ta", "Ta", "Ta", "Ta", "Ta", "Ta", "Ta", "Ta", "N", "N", "Ta", "Ta", "N", "N", "Ta", "Ta", "N", "N", "Ta", "Ta", "Ta", "Ta", "Ta", "Ta", "Ta", "Ta", "N", "N", "Ta", "Ta", "N", "N", "Ta", "Ta", "N", "N", "Ta", "Ta", "Na", "Na", "Na", "Na", "Na", "Na", "Na", "Na", "Na", "Na", "Na", "Na", "Na", "Na", "Na", "Na", "Na", "Na", "Na", "Na", "Na", "Na", "Na", "Na"], "positions_angstrom": [[-2.227, 3.253, 14.566], [-4.152, 8.164, 14.55], [-4.813, 2.738, 14.078], [2.411, 2.74, 14.075], [-1.816, 5.893, 13.645], [0.114, 0.986, 13.647], [0.271, 5.74, 13.402], [-6.947, 5.742, 13.402], [2.377, 5.647, 13.131], [-4.84, 5.646, 13.133], [-1.436, 2.268, 12.881], [-3.363, 7.179, 12.871], [-1.908, 8.739, 12.618], [0.022, 3.823, 12.624], [-5.059, 3.699, 12.241], [2.157, 3.7, 12.24], [-2.911, 3.554, 11.923], [-4.844, 8.465, 11.919], [0.031, 6.646, 11.371], [-7.187, 6.647, 11.371], [-0.963, 1.52, 10.904], [-2.894, 6.432, 10.902], [-5.251, 4.563, 10.277], [1.965, 4.563, 10.276], [-3.102, 4.453, 9.996], [4.115, 4.453, 9.996], [-2.895, 9.261, 9.728], [-0.965, 4.348, 9.728], [0.506, 5.871, 9.438], [-6.71, 5.871, 9.438], [-3.318, 2.492, 9.107], [-5.249, 7.405, 9.107], [-1.193, 2.412, 8.883], [-3.124, 7.325, 8.883], [-0.985, 7.188, 8.646], [0.946, 2.275, 8.646], [3.951, 5.369, 8.083], [-3.265, 5.369, 8.083], [0.833, 5.086, 7.452], [-6.384, 5.086, 7.452], [-1.4, 3.26, 6.89], [-3.331, 8.173, 6.89], [-1.196, 8.068, 6.614], [0.734, 3.155, 6.614], [-4.347, 3.144, 6.505], [2.87, 3.144, 6.505], [-2.792, 4.616, 6.042], [4.425, 4.616, 6.042], [-1.303, 6.143, 5.957], [0.628, 1.229, 5.957], [0.75, 6.242, 5.5], [-6.467, 6.242, 5.5], [2.795, 5.922, 5.64], [-4.422, 5.922, 5.64], [1.048, 7.92, 17.363], [4.37, 5.98, 16.765], [-1.492, 9.625, 15.819], [2.616, 10.99, 16.761], [5.801, 9.602, 15.851], [-0.619, 12.546, 17.387], [0.736, 10.198, 20.221], [3.774, 8.514, 19.631], [6.699, 6.777, 20.242], [-1.894, 7.738, 19.997], [1.154, 5.874, 20.172], [4.19, 4.364, 20.303], [0.883, 8.056, 23.149], [3.932, 6.418, 23.149], [-2.166, 9.694, 23.149], [3.526, 10.512, 23.149], [6.575, 8.875, 23.149], [0.477, 12.15, 23.149], [0.68, 10.103, 26.126], [3.729, 8.465, 26.126], [6.778, 6.828, 26.126], [-1.963, 7.646, 26.126], [1.086, 6.009, 26.126], [4.135, 4.371, 26.126]]}, "structure_relaxed_by_DFT": {"cell_angstrom": [[5.286, 4.913, 0.0], [-9.147, 4.913, 0.0], [0.0, 0.0, 31.626]], "elements": ["Ta", "Ta", "Ta", "Ta", "Ta", "Ta", "N", "N", "Ta", "Ta", "N", "N", "Ta", "Ta", "N", "N", "Ta", "Ta", "Ta", "Ta", "Ta", "Ta", "Ta", "Ta", "N", "N", "Ta", "Ta", "N", "N", "Ta", "Ta", "N", "N", "Ta", "Ta", "Ta", "Ta", "Ta", "Ta", "Ta", "Ta", "N", "N", "Ta", "Ta", "N", "N", "Ta", "Ta", "N", "N", "Ta", "Ta", "Na", "Na", "Na", "Na", "Na", "Na", "Na", "Na", "Na", "Na", "Na", "Na", "Na", "Na", "Na", "Na", "Na", "Na", "Na", "Na", "Na", "Na", "Na", "Na"], "positions_angstrom": [[-2.206, 3.284, 14.54], [-4.139, 8.197, 14.534], [-4.769, 2.755, 14.057], [2.448, 2.757, 14.06], [-1.766, 5.883, 13.566], [0.162, 0.973, 13.57], [0.292, 5.736, 13.393], [-6.927, 5.737, 13.395], [2.401, 5.664, 13.094], [-4.816, 5.664, 13.096], [-1.407, 2.26, 12.87], [-3.337, 7.171, 12.869], [-1.896, 8.73, 12.546], [0.036, 3.816, 12.548], [-5.044, 3.699, 12.203], [2.172, 3.698, 12.203], [-2.895, 3.578, 11.922], [-4.827, 8.49, 11.92], [0.054, 6.649, 11.354], [-7.164, 6.648, 11.355], [-0.976, 1.523, 10.886], [-2.907, 6.436, 10.885], [-5.249, 4.556, 10.249], [1.968, 4.555, 10.249], [-3.102, 4.453, 9.996], [4.115, 4.453, 9.996], [-2.895, 9.261, 9.728], [-0.965, 4.348, 9.728], [0.506, 5.871, 9.438], [-6.71, 5.871, 9.438], [-3.318, 2.492, 9.107], [-5.249, 7.405, 9.107], [-1.193, 2.412, 8.883], [-3.124, 7.325, 8.883], [-0.985, 7.188, 8.646], [0.946, 2.275, 8.646], [3.951, 5.369, 8.083], [-3.265, 5.369, 8.083], [0.833, 5.086, 7.452], [-6.384, 5.086, 7.452], [-1.4, 3.26, 6.89], [-3.331, 8.173, 6.89], [-1.196, 8.068, 6.614], [0.734, 3.155, 6.614], [-4.347, 3.144, 6.505], [2.87, 3.144, 6.505], [-2.792, 4.616, 6.042], [4.425, 4.616, 6.042], [-1.303, 6.143, 5.957], [0.628, 1.229, 5.957], [0.75, 6.242, 5.5], [-6.467, 6.242, 5.5], [2.795, 5.922, 5.64], [-4.422, 5.922, 5.64], [1.123, 7.812, 17.331], [4.316, 5.95, 16.683], [-1.454, 9.64, 15.851], [2.516, 10.904, 16.676], [5.822, 9.627, 15.885], [-0.636, 12.551, 17.358], [0.761, 10.208, 20.188], [3.8, 8.533, 19.645], [6.724, 6.792, 20.222], [-1.864, 7.792, 19.837], [1.164, 5.909, 20.213], [4.205, 4.357, 20.254], [0.887, 8.055, 23.107], [3.936, 6.417, 23.107], [-2.162, 9.692, 23.107], [3.53, 10.511, 23.107], [6.579, 8.874, 23.107], [0.48, 12.149, 23.107], [0.684, 10.102, 26.083], [3.733, 8.464, 26.083], [6.782, 6.826, 26.083], [-1.959, 7.645, 26.083], [1.09, 6.008, 26.083], [4.139, 4.37, 26.083]]}, "work_of_adhesion_is_capped": "The calculated work to part is larger than the metal's own work of cohesion, so the work of adhesion is the latter. The work to part is the interface's, and a margin of under about 0.1 J/m² doesn't settle which would break first.", "notes_on_the_results": {"warnings": ["The first layer's atoms have moved sideways against one another by 0.8 Å in rms, so that layer has turned or rearranged under the rest of the film, and the results are for that structure. In PET-MAD this placing takes 1.34 J/m² to part, against a median of 1.34 for all 16.", "In every placing that PET-MAD tried, some atom left its layer, so this interface is not abrupt."]}, "run_times": ["search of a film's placings with PET-MAD (78 atoms): 52 s on 16 vCPUs (Intel Xeon).", "r²SCAN+rVV10 relaxation of a slab, 5 runs (24 to 78 atoms): 16 to 202 s each on 16 vCPUs (AMD EPYC, Intel Xeon)."]}